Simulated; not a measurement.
{"series": "The ions of TaFₙ, in the gas", "what_changes": "the number of F ligands, n", "about": "These values are gathered from the members' own records, and the series may have further members that aren't given here. A pair of members is compared in the methods that have both. The methods disagree on it if two put it in opposite orders, each by more than any stated margin, and it's otherwise too close to tell if one is within that margin. Signs are counted likewise. A percentage is null where the mean size is within the margin. Agreement between methods doesn't show that they're right.", "quantities": [{"quantity": "the vertical ionisation energy, in eV", "methods_and_checks": ["Single points in PySCF, in a triple-zeta basis with diffuse functions (quadruple zeta for CCSD(T)), on ωB97X-D3(BJ) structures, with a shared spin–orbit shift and, unless the value is vertical, zero-point energy. A member may never have been made. The check that follows covers only the members that are marked as within it. On 24 measured vertical ionisation energies of transition metals' compounds (d⁰ and d¹⁰ halides and oxides, metallocenes and two carbonyls), ωB97M-V is off by a mean of 0.22 eV (2.3%), which passes the limit of 5% that was set beforehand, as do its trends."], "members": [{"member": "TaF", "note": "The spin–orbit shift, which is only rough for a transition metal's ions, is 0.18 eV for this value. In the reference determinant of CCSD(T), TaF is a mixture of spins (⟨S²⟩ is 2.16, against 2.00 for a pure triplet), which makes CCSD(T) and B2GP-PLYP-D3(BJ) less sure.", "ωB97M-V": 7.79, "PBE0-D3(BJ)": 7.51, "r²SCAN-D4": 7.38, "B2GP-PLYP-D3(BJ)": 7.62, "CCSD(T)": 7.75}, {"member": "TaF2", "note": "The methods disagree on the spin of TaF2: the doublet is lower in ωB97M-V, by up to 0.05 eV. The relaxed TaF2 is taken as the quartet in every method.", "ωB97M-V": 8.45, "PBE0-D3(BJ)": 8.6, "r²SCAN-D4": 8.54, "B2GP-PLYP-D3(BJ)": 8.41, "CCSD(T)": 8.46}, {"member": "TaF3", "ωB97M-V": 8.4, "PBE0-D3(BJ)": 8.23, "r²SCAN-D4": 8.09, "B2GP-PLYP-D3(BJ)": 8.29, "CCSD(T)": 8.35}, {"member": "TaF5", "ωB97M-V": 15.13, "PBE0-D3(BJ)": 14.59, "r²SCAN-D4": 13.97, "B2GP-PLYP-D3(BJ)": 15.41, "CCSD(T)": 15.39}], "agreement": {"margin": 0.05, "all methods": {"on_each_member's_sign": {"agree": 4, "disagree": 0}, "on_each_pair's_order": {"agree": 5, "disagree": 0, "too_close_to_tell": 1}}, "PBE0-D3(BJ) against ωB97M-V": {"on_each_member's_sign": {"agree": 4, "disagree": 0}, "on_each_pair's_order": {"agree": 5, "disagree": 0, "too_close_to_tell": 1}, "mean_difference": -0.21, "mean_absolute_difference_as_percent_of_the_mean_size": 2.9, "mean_absolute_difference_in_changes_between_members_as_percent_of_their_mean_size": 9.9}, "r²SCAN-D4 against ωB97M-V": {"on_each_member's_sign": {"agree": 4, "disagree": 0}, "on_each_pair's_order": {"agree": 5, "disagree": 0, "too_close_to_tell": 1}, "mean_difference": -0.448, "mean_absolute_difference_as_percent_of_the_mean_size": 5.0, "mean_absolute_difference_in_changes_between_members_as_percent_of_their_mean_size": 17.4}, "B2GP-PLYP-D3(BJ) against ωB97M-V": {"on_each_member's_sign": {"agree": 4, "disagree": 0}, "on_each_pair's_order": {"agree": 5, "disagree": 0, "too_close_to_tell": 1}, "mean_difference": -0.01, "mean_absolute_difference_as_percent_of_the_mean_size": 1.5, "mean_absolute_difference_in_changes_between_members_as_percent_of_their_mean_size": 6.4}, "CCSD(T) against ωB97M-V": {"on_each_member's_sign": {"agree": 4, "disagree": 0}, "on_each_pair's_order": {"agree": 5, "disagree": 0, "too_close_to_tell": 1}, "mean_difference": 0.045, "mean_absolute_difference_as_percent_of_the_mean_size": 0.9, "mean_absolute_difference_in_changes_between_members_as_percent_of_their_mean_size": 4.4}}}, {"quantity": "the adiabatic ionisation energy, in eV", "methods_and_checks": ["Single points in PySCF, in a triple-zeta basis with diffuse functions (quadruple zeta for CCSD(T)), on ωB97X-D3(BJ) structures, with a shared spin–orbit shift and, unless the value is vertical, zero-point energy. A member may never have been made. Each ion has the lowest form that any start reached. Other isomers weren't searched for, and may lie lower. The check that follows covers only the members that are marked as within it. On 23 measured adiabatic ionisation energies of transition metals' compounds (small oxides, carbonyls, Cp compounds and three monofluorides), ωB97M-V is off by a mean of 0.22 eV (2.9%), which passes the limit of 5% that was set beforehand, as do its trends."], "members": [{"member": "TaF", "note": "The spin–orbit shift, which is only rough for a transition metal's ions, is 0.19 eV for this value. In the reference determinant of CCSD(T), TaF is a mixture of spins (⟨S²⟩ is 2.16, against 2.00 for a pure triplet), which makes CCSD(T) and B2GP-PLYP-D3(BJ) less sure.", "ωB97M-V": 7.74, "PBE0-D3(BJ)": 7.45, "r²SCAN-D4": 7.33, "B2GP-PLYP-D3(BJ)": 7.58, "CCSD(T)": 7.72}, {"member": "TaF2", "note": "The methods disagree on the spin of TaF2: the doublet is lower in ωB97M-V, by up to 0.05 eV. The relaxed TaF2 is taken as the quartet in every method.", "ωB97M-V": 7.99, "PBE0-D3(BJ)": 8.1, "r²SCAN-D4": 8.02, "B2GP-PLYP-D3(BJ)": 8.04, "CCSD(T)": 8.11}, {"member": "TaF3", "ωB97M-V": 8.29, "PBE0-D3(BJ)": 8.1, "r²SCAN-D4": 7.97, "B2GP-PLYP-D3(BJ)": 8.19, "CCSD(T)": 8.27}, {"member": "TaF5", "ωB97M-V": 13.36, "PBE0-D3(BJ)": 13.26, "r²SCAN-D4": 13.32, "B2GP-PLYP-D3(BJ)": 13.38, "CCSD(T)": 13.42}], "agreement": {"margin": 0.05, "all methods": {"on_each_member's_sign": {"agree": 4, "disagree": 0}, "on_each_pair's_order": {"agree": 5, "disagree": 0, "too_close_to_tell": 1}}, "PBE0-D3(BJ) against ωB97M-V": {"on_each_member's_sign": {"agree": 4, "disagree": 0}, "on_each_pair's_order": {"agree": 5, "disagree": 0, "too_close_to_tell": 1}, "mean_difference": -0.117, "mean_absolute_difference_as_percent_of_the_mean_size": 1.8, "mean_absolute_difference_in_changes_between_members_as_percent_of_their_mean_size": 7.5}, "r²SCAN-D4 against ωB97M-V": {"on_each_member's_sign": {"agree": 4, "disagree": 0}, "on_each_pair's_order": {"agree": 5, "disagree": 0, "too_close_to_tell": 1}, "mean_difference": -0.185, "mean_absolute_difference_as_percent_of_the_mean_size": 2.1, "mean_absolute_difference_in_changes_between_members_as_percent_of_their_mean_size": 9.3}, "B2GP-PLYP-D3(BJ) against ωB97M-V": {"on_each_member's_sign": {"agree": 4, "disagree": 0}, "on_each_pair's_order": {"agree": 6, "disagree": 0}, "mean_difference": -0.0475, "mean_absolute_difference_as_percent_of_the_mean_size": 0.9, "mean_absolute_difference_in_changes_between_members_as_percent_of_their_mean_size": 4.4}, "CCSD(T) against ωB97M-V": {"on_each_member's_sign": {"agree": 4, "disagree": 0}, "on_each_pair's_order": {"agree": 6, "disagree": 0}, "mean_difference": 0.035, "mean_absolute_difference_as_percent_of_the_mean_size": 0.6, "mean_absolute_difference_in_changes_between_members_as_percent_of_their_mean_size": 2.9}}}, {"quantity": "the adiabatic electron affinity, in eV", "methods_and_checks": ["Single points in PySCF, in a triple-zeta basis with diffuse functions (quadruple zeta for CCSD(T)), on ωB97X-D3(BJ) structures, with a shared spin–orbit shift and, unless the value is vertical, zero-point energy. A member may never have been made. Each ion has the lowest form that any start reached. Other isomers weren't searched for, and may lie lower. The check that follows covers only the members that are marked as within it. On 36 measured adiabatic electron affinities of transition metals' compounds (mostly oxides and carbonyls, with only two halides), ωB97M-V is off by a mean of 0.20 eV (9.8%), which passes the limit of 12% that was set beforehand, as do its trends."], "members": [{"member": "TaF", "note": "The spin–orbit shift, which is only rough for a transition metal's ions, is 0.14 eV for this value. In the reference determinant of CCSD(T), TaF is a mixture of spins (⟨S²⟩ is 2.16, against 2.00 for a pure triplet), which makes CCSD(T) and B2GP-PLYP-D3(BJ) less sure.", "ωB97M-V": 0.55, "PBE0-D3(BJ)": 0.7, "r²SCAN-D4": 0.79, "B2GP-PLYP-D3(BJ)": 0.55, "CCSD(T)": 0.57}, {"member": "TaF2", "note": "The methods disagree on the spin of TaF2: the doublet is lower in ωB97M-V, by up to 0.05 eV. The relaxed TaF2 is taken as the quartet in every method. The methods disagree on the spin of TaF2⁻: the singlet is lower in r²SCAN-D4, by up to 0.10 eV. The relaxed TaF2⁻ is taken as the triplet in every method.", "ωB97M-V": 1.52, "PBE0-D3(BJ)": 1.21, "r²SCAN-D4": 1.07, "B2GP-PLYP-D3(BJ)": 1.39, "CCSD(T)": 1.46}, {"member": "TaF3", "ωB97M-V": 0.69, "PBE0-D3(BJ)": 0.75, "r²SCAN-D4": 0.76, "B2GP-PLYP-D3(BJ)": 0.73, "CCSD(T)": 0.76}, {"member": "TaF5", "ωB97M-V": 1.2, "PBE0-D3(BJ)": 1.1, "r²SCAN-D4": 1.03, "B2GP-PLYP-D3(BJ)": 1.1, "CCSD(T)": 1.16}], "agreement": {"margin": 0.05, "all methods": {"on_each_member's_sign": {"agree": 4, "disagree": 0}, "on_each_pair's_order": {"agree": 4, "disagree": 0, "too_close_to_tell": 2}}, "PBE0-D3(BJ) against ωB97M-V": {"on_each_member's_sign": {"agree": 4, "disagree": 0}, "on_each_pair's_order": {"agree": 5, "disagree": 0, "too_close_to_tell": 1}, "mean_difference": -0.05, "mean_absolute_difference_as_percent_of_the_mean_size": 15.7, "mean_absolute_difference_in_changes_between_members_as_percent_of_their_mean_size": 45.0}, "r²SCAN-D4 against ωB97M-V": {"on_each_member's_sign": {"agree": 4, "disagree": 0}, "on_each_pair's_order": {"agree": 4, "disagree": 0, "too_close_to_tell": 2}, "mean_difference": -0.0775, "mean_absolute_difference_as_percent_of_the_mean_size": 23.5, "mean_absolute_difference_in_changes_between_members_as_percent_of_their_mean_size": 67.5}, "B2GP-PLYP-D3(BJ) against ωB97M-V": {"on_each_member's_sign": {"agree": 4, "disagree": 0}, "on_each_pair's_order": {"agree": 6, "disagree": 0}, "mean_difference": -0.0475, "mean_absolute_difference_as_percent_of_the_mean_size": 6.8, "mean_absolute_difference_in_changes_between_members_as_percent_of_their_mean_size": 17.8}, "CCSD(T) against ωB97M-V": {"on_each_member's_sign": {"agree": 4, "disagree": 0}, "on_each_pair's_order": {"agree": 6, "disagree": 0}, "mean_difference": -0.0025, "mean_absolute_difference_as_percent_of_the_mean_size": 4.8, "mean_absolute_difference_in_changes_between_members_as_percent_of_their_mean_size": 13.2}}}, {"quantity": "the peak of the total cross section for ionisation by electrons, in Å²", "methods_and_checks": ["The binary-encounter-Bethe (BEB) model, on PySCF's Hartree–Fock orbitals with its threshold moved to DFT's ionisation energy, or on G₀W₀'s levels from ωB97X-D3(BJ). Both have core potentials beyond Ne. On 1 measured peak cross section of a transition metal's compound, BEB on Hartree–Fock's levels is off by 0.30 Å² (2.0%), but that is too few to judge."], "members": [{"member": "TaF", "note": "In the reference determinant of CCSD(T), TaF is a mixture of spins (⟨S²⟩ is 2.16, against 2.00 for a pure triplet), which makes CCSD(T) and B2GP-PLYP-D3(BJ) less sure.", "BEB on Hartree–Fock's levels": 6.29, "BEB on G₀W₀'s levels": 7.67}, {"member": "TaF2", "note": "The methods disagree on the spin of TaF2: the doublet is lower in ωB97M-V, by up to 0.05 eV. The relaxed TaF2 is taken as the quartet in every method.", "BEB on Hartree–Fock's levels": 6.74, "BEB on G₀W₀'s levels": 7.66}, {"member": "TaF3", "BEB on Hartree–Fock's levels": 6.88, "BEB on G₀W₀'s levels": 8.19}, {"member": "TaF5", "BEB on Hartree–Fock's levels": 7.78, "BEB on G₀W₀'s levels": 9.39}], "agreement": {"BEB on G₀W₀'s levels against BEB on Hartree–Fock's levels": {"on_each_member's_sign": {"agree": 4, "disagree": 0}, "on_each_pair's_order": {"agree": 5, "disagree": 1}, "mean_difference": 1.3, "mean_absolute_difference_as_percent_of_the_mean_size": 18.9, "mean_absolute_difference_in_changes_between_members_as_percent_of_their_mean_size": 46.4}}}, {"quantity": "the mean static electronic polarisability, in Å³", "methods_and_checks": ["ωB97M-V without its VV10 term, in PySCF, with all electrons in x2c-TZVPPall and diffuse functions. The polarisability is the electronic part alone, from the dipole in small static fields. The check that follows covers only the members that are marked as within it. On 16 measured polarisabilities (of hydrides, halides, three metallocenes and OsO4), ωB97M-V is off by a mean of 0.31 Å³ (3.6%), which passes the limit of 6% that was set beforehand, as do its trends."], "members": [{"member": "TaF", "note": "In the reference determinant of CCSD(T), TaF is a mixture of spins (⟨S²⟩ is 2.16, against 2.00 for a pure triplet), which makes CCSD(T) and B2GP-PLYP-D3(BJ) less sure.", "ωB97M-V": 10.8}, {"member": "TaF2", "note": "The methods disagree on the spin of TaF2: the doublet is lower in ωB97M-V, by up to 0.05 eV. The relaxed TaF2 is taken as the quartet in every method.", "ωB97M-V": 7.6}, {"member": "TaF3", "ωB97M-V": 7.23}, {"member": "TaF5", "ωB97M-V": 5.88}]}]}